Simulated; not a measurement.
{"formula": "CsMn5S8", "space_group": "P1", "property": "band gap", "method": {"name": "HSE06, without phonons or spin–orbit coupling", "program": "dft", "known_error": "In our tests on 44 magnetic insulators of 3d metals, HSE06 missed the measured gap, mostly an edge of absorption, by 0.7 eV on average, and was usually too wide."}, "notes": ["The least direct gap is taken within one spin.", "HSE06 can hold up moments and open a false gap in a compound that is really a metal, as many with one d electron or a mixed valence are.", "Coordinates of k are in the reciprocal axes of the conventional cell.", "The remaining notes are on the crystal's structure and ground state.", "The crystal's structure is within 0.1 Å of space group P-1.", "r²SCAN can choose the wrong magnetic order, or give one to a crystal that really has none."], "caution": "The crystal's structure or ground state is in some doubt; see the notes after the results.", "values": {"band_gap_eV": 0.99, "gap_type": "indirect", "valence_top_at": "zone-boundary point k = (0, 0.5, 0)", "conduction_bottom_at": "zone-boundary point k = (0, 0.5, −0.5)", "least_direct_gap_eV": 1.06, "least_direct_gap_at": "zone-boundary point k = (0, 0.5, −0.5)"}, "structure": {"cell": {"a": 3.765, "b": 8.917, "c": 8.927, "alpha": 105.5, "beta": 96.22, "gamma": 90.6}, "sites": [["Cs", "1a", 0, 0, 0], ["Mn", "1a", 0.0827, 0.4706, 0.3099], ["Mn", "1a", 0.2251, 0.8408, 0.4208], ["Mn", "1a", 0.5052, 0.5015, 0.0007], ["Mn", "1a", 0.7614, 0.165, 0.5796], ["Mn", "1a", 0.9319, 0.5288, 0.6892], ["S", "1a", 0.108, 0.6526, 0.1651], ["S", "1a", 0.173, 0.3326, 0.5008], ["S", "1a", 0.3275, 0.0222, 0.6581], ["S", "1a", 0.4863, 0.6632, 0.8343], ["S", "1a", 0.5231, 0.3364, 0.164], ["S", "1a", 0.6597, 0.9811, 0.3426], ["S", "1a", 0.8231, 0.6665, 0.4963], ["S", "1a", 0.9016, 0.3485, 0.8362]], "relaxed_in": "r²SCAN", "starting_structure": "a calculated one from the Alexandria database"}, "ground_state": {"method": "r²SCAN", "program": "dft", "energy_above_hull_meV_per_atom": 19, "band_gap_eV": 0.32, "magnetic_order": "ferrimagnetic", "kind_of_order_is_decided_in_this_method": false}, "notes_on_the_results": {"notes": ["Both edges belong to the majority spin.", "The remaining notes are on the crystal's structure and ground state.", "The crystal's relaxation began in space group C2/m with 14 atoms in the primitive cell, and didn't keep that symmetry.", "Against the structure on which the magnetic orders were first compared, the lowest one's relaxation strains the crystal by up to 5.7% and shifts atoms by up to 0.33 Å."]}, "run_times": {"this_property": ["HSE06 single point with band energies, 2 runs (14 atoms, 30 k-points, bands at 9 k-points, spin-polarised): 42 to 47 s each on 16 vCPUs (AMD EPYC).", "PBEsol+U single point, 2 runs (14 atoms, 12 k-points, spin-polarised): 4 to 6 s each on 4 vCPUs (AMD EPYC).", "PBEsol+U search for the lowest filling of the orbitals (14 atoms, 12 k-points, spin-polarised, light settings): 13 s on 4 vCPUs (AMD EPYC).", "Together these used 25 vCPU-minutes."]}}